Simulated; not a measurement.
{"formula": "Ba3Y2O6", "space_group": "I4/mmm", "property": "point defect", "of": {"defect": "La on Ba's site", "site": ["Ba", "2a", 0, 0, 0]}, "method": {"name": "r²SCAN supercell at one k-point, searched from several starting structures in PBEsol, relaxed in VASP, given its energies by single points in our DFT code, corrected for its size, and set against HSE06's band edges", "program": "VASP 6.6.1 for the supercells' structures, with our DFT code for their energies, our DFT code for the band edges and the permittivity, and pydefect 0.10.1 for the correction", "known_error": "Twenty donors' levels were 0.15 eV from measured ones on average, but the seven deeper than 0.1 eV were 0.4 off and the worst 1.4; formation energies were 0.5 eV off for Schottky and Frenkel pairs, nearly all in halides, and a like calculation of neutral oxygen vacancies was 0.8 eV off. All those tests but the oxygen vacancies' had VASP's energies for the supercells, and not our DFT code's. The cells weren't relaxed again in our DFT code, which would usually change the energies only slightly."}, "notes": ["Charges from +1 to −1 were calculated, in a supercell of 55 atoms whose images lie 9.8 Å apart. There, at one mean-value k-point, away from Γ, VASP relaxed eleven defect structures with PBEsol, and then, with r²SCAN, the best at each charge that the defect held. A relaxation stops, often at its first step in the second functional, once it is predicted to gain under 4 meV more in the first or 8 meV in the second, and that gain is counted. One that runs out of steps may have up to 50 meV left. The size correction (after Kumagai and Oba) uses a static permittivity of 21 to 59 by axis. Of two sites it is on the one that is lowest at a charge of +1, by 0.34 eV in PBEsol. Its other charges were started only there, and on another site its levels may differ.", "The remaining notes are on the crystal's structure and ground state.", "The gap in r²SCAN is typically 20 to 30% too narrow, by our tests."], "caution": "Some of these results are doubtful; see the notes after them.", "structure": {"cell": {"a": 4.374, "c": 21.475}, "sites": [["Ba", "2a", 0, 0, 0], ["Ba", "4e", 0, 0, 0.1828], ["Y", "4e", 0, 0, 0.3987], ["O", "4e", 0, 0, 0.3001], ["O", "8g", 0, 0.5, 0.0826]], "relaxed_in": "r²SCAN", "starting_structure": "a calculated one from the Materials Project"}, "values": {"host_band_gap_eV": 3.99, "stable_charges": [1, 0], "further_charges_may_be_stable": true, "transition_levels": [{"charges": "+1/0", "above_valence_band_eV": null, "below_conduction_band_eV": null}], "formation_energy_with_fermi_level_at_valence_band_top_eV": {"+1": -3.66, "0": null}, "formation_energy_with_fermi_level_in_mid_gap_eV": -1.67, "growth_for_these_energies": {"favours_the_defect": "most", "chemical_potentials_from_elements_at_0_K_eV": {"La": -1.06, "Ba": -0.06}, "in_equilibrium_with": ["the phases into which the crystal would decompose, in its place", "solid BaO from the Materials Project", "solid Ba₂O from our own calculations", "solid BaLa₂O₄ from the Materials Project"]}, "unpaired_electrons": {"+1": 0, "0": 1}}, "ground_state": {"method": "r²SCAN", "program": "our DFT code", "energy_above_hull_meV_per_atom": 48, "magnetic_order": "none"}, "notes_on_the_results": {"notes": ["Aligned by the mean electrostatic potential, HSE06's valence-band top lies 0.74 eV below r²SCAN's, and its conduction-band bottom 0.34 eV above r²SCAN's, whose gap is 2.91 eV with the supercell's settings. Unless it is said below, a deep level stays put while those edges move, so its depth changes by that edge's shift.", "The formation energies and levels are from single points in our DFT code with r²SCAN, at the same k-point, on the structures that VASP relaxed: the perfect cell's and the defect's at a charge of +1, and also as the trapped electron distorts it. The elements' energies are our DFT code's too, as the chemical potentials are. The structures, the spins and the orbitals that decide which states count are VASP's. So are r²SCAN's own gap and band edges above. Any other structure's energy is VASP's, plus the two codes' difference at the nearest of those charges.", "It isn't known whether the defect can turn negative.", "At a charge of +1, it has 8 O at 2.51 to 2.82 Å, where Ba had 8 O at 2.82 Å. At a charge of 0 the defect has the localised electron. It is shared by two Y, which close from 4.28 to 4.02 Å and hold 24% of its orbital each.", "These energies put the crystal 48 meV per atom above its competing phases of other formulas, so it is taken as level with them, which narrows the chemical potentials' range or fixes them.", "Where La has a partly filled d or f shell, its levels are less sure, since r²SCAN misplaces such a shell. At a charge of −1 the extra electrons spread widely from each of the search's usual starting structures that settled in PBEsol, whose conduction band lies too low. So three distorted starting structures were relaxed again at a k-point where that band lies 0.34 eV higher. None gave a settled structure with those electrons localised in the gap. A DX centre isn't ruled out.", "These further numbers aren't settled. The distortion that traps the electron costs 1.51 eV, so that its light would peak at 2.43 eV.", "At a charge of 0 the electron is loosely trapped. In our tests such ones came out up to 1.1 eV deeper than in HSE06, so that charge's energy and levels aren't settled.", "These numbers aren't settled, and are only for information. With the Fermi level at the valence-band top, the formation energy came out at 0.28 eV at a charge of 0. A localised carrier's energy is from an orbital of the distorted cell without it, and moves with its band edge from r²SCAN to HSE06. Counted from the valence-band top, the runs put the level (+1/0) at 3.94 eV.", "O₂ is taken as no richer than at 1000 K and 1 bar, and all else is at 0 K. With the Fermi level less than 3.66 eV above the valence-band top its energy is below zero, so it would form until it had pushed the Fermi level back.", "Only the nearest neighbours are listed, so longer bonds may be left out. HSE06 often makes so wide a gap too narrow, by a few tenths of an eV or, in the widest, by over 2 eV, so levels may lie further from one edge or both than is given, and one just inside the true gap may be missed. The edges' error also passes into the formation energies of charged states, and of those with a shallow or localised carrier.", "The remaining notes are on the crystal's structure and ground state.", "Learned potentials relaxed some other structures of this formula and put them higher, and DFT didn't calculate them, so one may still be lower."]}, "run_times": {"this_property": ["Our DFT code, r²SCAN single point, 4 runs: from 3 s (11 atoms, 64 k-points) to 36 s (55 atoms, 1 k-point, charged cell) on 4 vCPUs, summing to 83 s.", "Our DFT code, HSE06 single point (11 atoms, 64 k-points): 11 min on 16 vCPUs (AMD EPYC).", "Our DFT code, r²SCAN single point with band energies (11 atoms, 147 k-points, bands at 4 k-points): 9 s on 4 vCPUs (AMD EPYC).", "Our DFT code, r²SCAN DFPT Γ-point phonons, permittivity and Born charges with their ground state (11 atoms, 72 k-points, further k-points of its own for the field's response): 20 s on 16 vCPUs (AMD EPYC).", "pydefect, finite-size charge corrections, 14 runs: 2 to 6 s each on 4 vCPUs (AMD EPYC), summing to 37 s.", "Our DFT code, r²SCAN single point with band energies (11 atoms, 147 k-points, bands at 15 k-points): 18 s on 4 vCPUs (Intel Xeon).", "Its runs, timed or not, include those on the perfect crystal, and any on an element, but not those behind its hull of competing phases."]}}